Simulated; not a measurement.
{"formula": "BaBi2O4", "space_group": "C2/m", "property": "band gap under pressure", "method": {"name": "r²SCAN+rVV10, from cells of slightly less and more volume with the shape and atoms relaxed, at 0 K", "program": "dft", "known_error": "In our tests of r²SCAN on nine mostly stiff crystals without moments, the gap's dE/d ln V was on average 1.0 eV from the measured one and its dE/dP 7 meV per GPa, though a soft crystal's error per GPa can be many times that."}, "notes": ["Its molecules, chains or layers are only weakly bound to one another, so the modulus, and any slope per GPa, is rough.", "The slopes leave out spin–orbit coupling, which can change them.", "The remaining notes are on the crystal's structure and ground state.", "Without spin–orbit coupling, a wide gap in r²SCAN+rVV10 of an oxide of Bi is typically within about 10% of the measured edge of absorption.", "With spin–orbit coupling a gap in r²SCAN+rVV10 is usually too narrow, so it needn't be nearer the real one than the gap without."], "caution": "The crystal's structure or ground state is in some doubt; see the notes after the results.", "values": {"gap_slope_with_pressure_meV_per_GPa": -76.7, "gap_slope_with_log_volume_eV": 1.89, "least_direct_gap_slope_with_log_volume_eV": 1.6, "hydrostatic_bulk_modulus_GPa": 24.7}, "structure": {"cell": {"a": 19.615, "b": 4.425, "c": 6.076, "beta": 91.65}, "sites": [["Ba", "4i", 0.232, 0, 0.2672], ["Bi", "4i", 0.0993, 0, 0.8142], ["Bi", "4i", 0.4296, 0, 0.736], ["O", "4i", 0.0843, 0, 0.165], ["O", "4i", 0.2022, 0, 0.8403], ["O", "4i", 0.3367, 0, 0.5785], ["O", "4i", 0.4033, 0, 0.0739]], "relaxed_in": "r²SCAN+rVV10", "starting_structure": "a calculated one, made by putting other elements into a structure from the Materials Project or the Crystallography Open Database and relaxing it with the learned potential PET-OMat"}, "ground_state": {"method": "r²SCAN+rVV10", "program": "dft", "energy_above_hull_meV_per_atom": 0, "band_gap_eV": 3.05, "band_gap_with_spin_orbit_eV": 2.89, "magnetic_order": "none"}, "notes_on_the_results": {"notes": ["With 2% less and more volume (steps of 0.02 in ln V), and the shape and atoms relaxed, the pressure changes by +0.57 and −0.42 GPa, which is a bulk modulus of 24.7 GPa. Each 1% of volume changes a by 0.29%, b by 0.08% and c by 0.64%, and the angles too.", "The r²SCAN+rVV10 gap changes by −37 meV when squeezed and by +38 meV when stretched, so dE/d ln V is 1.89 eV and dE/dP is −76.7 meV per GPa.", "The least direct gap changes by −32 meV when squeezed and by +32 meV when stretched, so its dE/d ln V is 1.60 eV and its dE/dP is −64.8 meV per GPa.", "The remaining notes are on the crystal's structure and ground state.", "The crystal's relaxation moved far from the starting structure."]}, "run_times": {"this_property": ["r²SCAN+rVV10 relaxation in a fixed cell, 7 runs (14 atoms, 144 k-points): from 22 s (1 step) to 94 s (10 steps) on 16 vCPUs, summing to 7.5 min.", "r²SCAN+rVV10 single point with band energies, 3 runs (14 atoms, 36 k-points, bands at 42 k-points): 8 to 10 s each on 16 vCPUs, summing to 27 s.", "Together these used 2.1 vCPU-hours."]}}